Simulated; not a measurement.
{"formula": "KNaThBr6", "space_group": "P-31c", "property": "refractive index and optical absorption", "method": {"name": "r²SCAN+rVV10 by independent particles, moved to HSE06's gap, without excitons, local fields, phonons or spin–orbit coupling", "program": "dft", "known_error": "In our tests on 54 crystals with direct gaps over 1.2 eV, it missed the refractive index measured below the gap by 3% on average, while Abbe numbers were about a quarter too high, and absorption near the edge was often only half the measured."}, "notes": ["The onsets rest on HSE06's gap, which is too narrow in such halides, and leave out excitons, which lower a real edge and so take back part of that error. In our tests on five, that gap lay from 1.5 eV under the measured edge of absorption to 0.3 above it.", "Coordinates of k are in the reciprocal axes of the conventional cell.", "The remaining notes are on the crystal's structure and ground state.", "The gap of a halide in r²SCAN+rVV10 is typically 25 to 35% too narrow, by our tests.", "With spin–orbit coupling a gap in r²SCAN+rVV10 is usually too narrow, so it needn't be nearer the real one than the gap without."], "caution": "Some of these results are doubtful; see the notes after them.", "values": {"refractive_index_at_long_wavelengths": 1.72, "electronic_permittivity": 2.97, "refractive_index_at_589_nm": 1.75, "refractive_index_at_589_nm_by_polarisation": {"across c": 1.76, "along c": 1.75}, "birefringence_at_long_wavelengths": 0.006, "birefringence_at_589_nm": 0.007, "abbe_number": 33, "onset_of_direct_absorption_at_1_per_μm_eV": 5.77, "onset_above_band_gap_eV": 0.09, "onset_of_direct_absorption_at_10_per_μm_eV": 5.82, "direct_absorption_at_589_nm_per_μm": 0, "efficiency_of_an_ideal_solar_cell_0.5_μm_thick_by_direct_absorption_percent": 0.0}, "structure": {"cell": {"a": 7.454, "c": 13.605}, "sites": [["K", "2b", 0, 0, 0], ["Na", "2c", "1/3", "2/3", 0.25], ["Th", "2d", "2/3", "1/3", 0.25], ["Br", "12i", 0.009, 0.3682, 0.6296]], "relaxed_in": "r²SCAN+rVV10", "starting_structure": "a calculated one from the Alexandria database"}, "ground_state": {"method": "r²SCAN+rVV10", "program": "dft", "energy_above_hull_meV_per_atom": 21, "magnetic_order": "none"}, "notes_on_the_results": {"notes": ["Every transition is moved up by 1.14 eV, which makes the least direct gap 5.68 eV, as in HSE06. That is also its band gap.", "The transition across r²SCAN+rVV10's least direct gap, at a point near k = (0.67, −0.33, 0.42), is forbidden or nearly so: its Kane energy 2|p|²/m is under 0.01 eV. The first transition at that point whose mean Kane energy is 1 eV or more lies 0.63 eV higher.", "Some polarisation reaches 1 per μm at 5.69 eV, and at 5.78 eV all of them do, a spread of 0.09 eV. By axis, it is first reached at 5.69 eV across c and 5.78 eV along c. In between, the strongest absorption falls back to 0.84 per μm, at 5.75 eV.", "Up to 13 eV, the mean ε₂, smoothed by 0.1 eV, has peaks of 4.9 at 6.9 eV, 2.9 at 8.1 eV, 4.8 at 9.2 eV and 3.2 at 12.0 eV.", "Spin–orbit coupling, which is left out, narrows the least direct gap by 0.15 eV, and may move the onsets by as much."]}, "run_times": {"this_property": ["HSE06 single point with band energies (18 atoms, 12 k-points, bands at 5 k-points): 29 s on 16 vCPUs (AMD EPYC).", "r²SCAN+rVV10 single point with independent-particle optics (18 atoms, 32 k-points, 207 bands, k·p interpolation between the k-points): 2.9 min on 4 vCPUs (Intel Xeon).", "r²SCAN+rVV10 single point with independent-particle optics (18 atoms, 32 k-points, 1 k-point for the optics, 83 empty bands): 79 s on 4 vCPUs (Intel Xeon).", "Together these used 25 vCPU-minutes."]}}